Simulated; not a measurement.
{"formula": "Ti2Co2Ga", "space_group": "P4/mbm", "property": "Bader charges", "method": {"name": "r²SCAN, with Bader's analysis of the density", "program": "our DFT code", "known_error": "In our tests on over 100 crystals, our DFT code's and VASP's mean charges of an element differed by 0.01 e in the median, and by about 0.3 e at most, in perchlorates, where our DFT code's match a calculation with all the electrons."}, "notes": ["A Bader charge is not an oxidation state: in a salt it's usually smaller, and in an alloy it also counts how the atoms share the space.", "Our own script averages the atoms' charges, and gives any maximum of the density on a bond between two like atoms of a non-metal or metalloid to those atoms.", "Electrons between the atoms, as in an electride, count as an atom's unless the density has a maximum there.", "The remaining notes are on the crystal's structure and ground state.", "r²SCAN puts the magnetic metals Cr, Fe and Co too low in energy beside many of their compounds, so one that has been made can seem unstable, most of all where that element is among its competing phases.", "r²SCAN can give a metal moments that are too large, or that the real one lacks, and can choose the wrong order."], "structure": {"cell": {"a": 6.755, "c": 2.965}, "sites": [["Ti", "4g", 0.1678, 0.6678, 0], ["Co", "4h", 0.3682, 0.8682, 0.5], ["Ga", "2b", 0, 0, 0.5]], "relaxed_in": "r²SCAN", "starting_structure": "a calculated one from the Alexandria database"}, "values": {"mean_charges_e": {"Ti": 1.33, "Co": -1.14, "Ga": -0.39}, "mean_basin_volumes_Å3": {"Ti": 9.8, "Co": 15.5, "Ga": 17.1}}, "ground_state": {"method": "r²SCAN", "program": "our DFT code", "energy_above_hull_meV_per_atom": 153, "magnetic_order": "antiferromagnetic"}, "run_times": {"this_property": ["Our DFT code, r²SCAN single point with Bader charges (10 atoms, 648 k-points, spin-polarised): 35 s on 16 vCPUs (AMD EPYC)."]}}